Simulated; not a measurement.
{"series": "surface segregation, as the cover changes (dopant: S; crystal: Si; face: (001)-2×1)", "what_changes": "the cover", "about": "These values are gathered from the members' own records, and the series may have further members that aren't given here. A pair of members is compared in the methods that have both. The methods disagree on it if two put it in opposite orders, each by more than any stated margin, and it's otherwise too close to tell if one is within that margin. Signs are counted likewise. A percentage is null where the mean size is within the margin. Agreement between methods doesn't show that they're right.", "quantities": [{"quantity": "the segregation energy from a deep layer to the lowest site in the outermost layer of the atoms that it replaces, with any cover left in place, in eV", "methods_and_checks": ["Plane-wave PAW DFT on slabs in the DFT code, with no zero-point terms. The structures were relaxed with r²SCAN+rVV10, and any other method is a single point on those. This sort of step missed our check against measurements. Against 6 measured segregation enthalpies on Si(001) and Ge(001), r²SCAN+rVV10 was off by 0.29 eV on average (53% of their mean size), and too low in 4. On the same structures the error was 0.30 eV (53%) in HSE06-D3(BJ), 0.26 eV (47%) in rev-vdW-DF2, 0.28 eV (51%) in RPBE. Of 9 differences over 0.3 eV between those cases, r²SCAN+rVV10 had the right sign in 8, and was off by 0.39 eV (72%) on average. The references are all one laboratory's, from growth that may not have reached equilibrium, and no compound was checked. RPBE has no dispersion term, so can put a state that dispersion binds, as it does a large adsorbed molecule, far too high. The methods' agreement is therefore also counted without it. "], "members": [{"member": "Br", "note": "Other bonds changed too, so its value isn't this step's."}, {"member": "Cl", "note": "Other bonds changed too, so its value isn't this step's."}, {"member": "H", "note": "Its own record lists a doubt.", "r²SCAN+rVV10": -0.55, "HSE06-D3(BJ)": -0.81, "rev-vdW-DF2": -0.47, "RPBE": -0.48}, {"member": "none", "note": "Its own record lists a doubt. On a finer k-mesh, r²SCAN+rVV10 gives -3.02 eV. Its deep reference's carrier lies at the surface, so the value depends on that depth. The program warned of one of its states in HSE06-D3(BJ).", "r²SCAN+rVV10": -3.1, "HSE06-D3(BJ)": -3.28, "rev-vdW-DF2": -2.89, "RPBE": -2.94}], "agreement": {"margin": 0.03, "all methods but RPBE": {"on_each_member's_sign": {"agree": 2, "disagree": 0}, "on_each_pair's_order": {"agree": 1, "disagree": 0}}, "all methods": {"on_each_member's_sign": {"agree": 2, "disagree": 0}, "on_each_pair's_order": {"agree": 1, "disagree": 0}}, "HSE06-D3(BJ) against r²SCAN+rVV10": {"on_each_member's_sign": {"agree": 2, "disagree": 0}, "on_each_pair's_order": {"agree": 1, "disagree": 0}, "mean_difference": -0.22, "mean_absolute_difference_as_percent_of_the_mean_size": 12.1, "mean_absolute_difference_in_changes_between_members_as_percent_of_their_mean_size": 3.1}, "rev-vdW-DF2 against r²SCAN+rVV10": {"on_each_member's_sign": {"agree": 2, "disagree": 0}, "on_each_pair's_order": {"agree": 1, "disagree": 0}, "mean_difference": 0.145, "mean_absolute_difference_as_percent_of_the_mean_size": 7.9, "mean_absolute_difference_in_changes_between_members_as_percent_of_their_mean_size": 5.1}, "RPBE against r²SCAN+rVV10": {"on_each_member's_sign": {"agree": 2, "disagree": 0}, "on_each_pair's_order": {"agree": 1, "disagree": 0}, "mean_difference": 0.115, "mean_absolute_difference_as_percent_of_the_mean_size": 6.3, "mean_absolute_difference_in_changes_between_members_as_percent_of_their_mean_size": 3.5}}}, {"quantity": "the segregation energy from a deep layer to the lowest site in the second outermost layer of the atoms that it replaces, with any cover left in place, in eV", "methods_and_checks": ["Plane-wave PAW DFT on slabs in the DFT code, with no zero-point terms. The structures were relaxed with r²SCAN+rVV10, and any other method is a single point on those. This sort of step missed our check against measurements. Against 6 measured segregation enthalpies on Si(001) and Ge(001), r²SCAN+rVV10 was off by 0.29 eV on average (53% of their mean size), and too low in 4. On the same structures the error was 0.30 eV (53%) in HSE06-D3(BJ), 0.26 eV (47%) in rev-vdW-DF2, 0.28 eV (51%) in RPBE. Of 9 differences over 0.3 eV between those cases, r²SCAN+rVV10 had the right sign in 8, and was off by 0.39 eV (72%) on average. The references are all one laboratory's, from growth that may not have reached equilibrium, and no compound was checked. RPBE has no dispersion term, so can put a state that dispersion binds, as it does a large adsorbed molecule, far too high. The methods' agreement is therefore also counted without it. "], "members": [{"member": "Br", "note": "Its own record lists a doubt. The program warned of one of its states in HSE06-D3(BJ).", "r²SCAN+rVV10": -0.26, "HSE06-D3(BJ)": -0.4, "rev-vdW-DF2": -0.18, "RPBE": -0.19}, {"member": "Cl", "note": "Its own record lists a doubt. The program warned of one of its states in HSE06-D3(BJ).", "r²SCAN+rVV10": -0.31, "HSE06-D3(BJ)": -0.47, "rev-vdW-DF2": -0.19, "RPBE": -0.18}, {"member": "H", "note": "Its own record lists a doubt.", "r²SCAN+rVV10": -0.23, "HSE06-D3(BJ)": -0.38, "rev-vdW-DF2": -0.18, "RPBE": -0.21}, {"member": "none", "note": "Its own record lists a doubt. On a finer k-mesh, r²SCAN+rVV10 gives -1.13 eV. Its deep reference's carrier lies at the surface, so the value depends on that depth. The program warned of one of its states in HSE06-D3(BJ).", "r²SCAN+rVV10": -1.21, "HSE06-D3(BJ)": -1.37, "rev-vdW-DF2": -1.04, "RPBE": -1.04}], "agreement": {"margin": 0.03, "all methods but RPBE": {"on_each_member's_sign": {"agree": 4, "disagree": 0}, "on_each_pair's_order": {"agree": 3, "disagree": 0, "too_close_to_tell": 3}}, "all methods": {"on_each_member's_sign": {"agree": 4, "disagree": 0}, "on_each_pair's_order": {"agree": 3, "disagree": 0, "too_close_to_tell": 3}}, "HSE06-D3(BJ) against r²SCAN+rVV10": {"on_each_member's_sign": {"agree": 4, "disagree": 0}, "on_each_pair's_order": {"agree": 5, "disagree": 0, "too_close_to_tell": 1}, "mean_difference": -0.153, "mean_absolute_difference_as_percent_of_the_mean_size": 30.3, "mean_absolute_difference_in_changes_between_members_as_percent_of_their_mean_size": 2.3}, "rev-vdW-DF2 against r²SCAN+rVV10": {"on_each_member's_sign": {"agree": 4, "disagree": 0}, "on_each_pair's_order": {"agree": 3, "disagree": 0, "too_close_to_tell": 3}, "mean_difference": 0.105, "mean_absolute_difference_as_percent_of_the_mean_size": 20.9, "mean_absolute_difference_in_changes_between_members_as_percent_of_their_mean_size": 13.4}, "RPBE against r²SCAN+rVV10": {"on_each_member's_sign": {"agree": 4, "disagree": 0}, "on_each_pair's_order": {"agree": 3, "disagree": 0, "too_close_to_tell": 3}, "mean_difference": 0.0975, "mean_absolute_difference_as_percent_of_the_mean_size": 19.4, "mean_absolute_difference_in_changes_between_members_as_percent_of_their_mean_size": 17.1}}}, {"quantity": "the segregation energy from a deep layer to a bare top site, whose covering atom goes to the gas as half a molecule, in eV", "methods_and_checks": ["Plane-wave PAW DFT on slabs in the DFT code, with no zero-point terms. The structures were relaxed with r²SCAN+rVV10, and any other method is a single point on those. This sort of step missed our check against measurements. Against 6 measured segregation enthalpies on Si(001) and Ge(001), r²SCAN+rVV10 was off by 0.29 eV on average (53% of their mean size), and too low in 4. On the same structures the error was 0.30 eV (53%) in HSE06-D3(BJ), 0.26 eV (47%) in rev-vdW-DF2, 0.28 eV (51%) in RPBE. Of 9 differences over 0.3 eV between those cases, r²SCAN+rVV10 had the right sign in 8, and was off by 0.39 eV (72%) on average. The references are all one laboratory's, from growth that may not have reached equilibrium, and no compound was checked. RPBE has no dispersion term, so can put a state that dispersion binds, as it does a large adsorbed molecule, far too high. The methods' agreement is therefore also counted without it. "], "members": [{"member": "Br", "note": "Its own record lists a doubt. The program warned of one of its states in HSE06-D3(BJ).", "r²SCAN+rVV10": -0.03, "HSE06-D3(BJ)": -0.11, "rev-vdW-DF2": 0.03, "RPBE": -0.5}, {"member": "Cl", "note": "Its own record lists a doubt. The program warned of one of its states in HSE06-D3(BJ).", "r²SCAN+rVV10": 0.39, "HSE06-D3(BJ)": 0.23, "rev-vdW-DF2": 0.45, "RPBE": 0.06}, {"member": "H", "note": "Its own record lists a doubt. The program warned of one of its states in HSE06-D3(BJ).", "r²SCAN+rVV10": -1.24, "HSE06-D3(BJ)": -1.38, "rev-vdW-DF2": -1.08, "RPBE": -1.21}], "agreement": {"margin": 0.03, "all methods but RPBE": {"on_each_member's_sign": {"agree": 2, "disagree": 0, "too_close_to_tell": 1}, "on_each_pair's_order": {"agree": 3, "disagree": 0}}, "all methods": {"on_each_member's_sign": {"agree": 2, "disagree": 0, "too_close_to_tell": 1}, "on_each_pair's_order": {"agree": 3, "disagree": 0}}, "HSE06-D3(BJ) against r²SCAN+rVV10": {"on_each_member's_sign": {"agree": 2, "disagree": 0, "too_close_to_tell": 1}, "on_each_pair's_order": {"agree": 3, "disagree": 0}, "mean_difference": -0.127, "mean_absolute_difference_as_percent_of_the_mean_size": 22.9, "mean_absolute_difference_in_changes_between_members_as_percent_of_their_mean_size": 4.9}, "rev-vdW-DF2 against r²SCAN+rVV10": {"on_each_member's_sign": {"agree": 2, "disagree": 0, "too_close_to_tell": 1}, "on_each_pair's_order": {"agree": 3, "disagree": 0}, "mean_difference": 0.0933, "mean_absolute_difference_as_percent_of_the_mean_size": 16.9, "mean_absolute_difference_in_changes_between_members_as_percent_of_their_mean_size": 6.1}, "RPBE against r²SCAN+rVV10": {"on_each_member's_sign": {"agree": 2, "disagree": 0, "too_close_to_tell": 1}, "on_each_pair's_order": {"agree": 3, "disagree": 0}, "mean_difference": -0.257, "mean_absolute_difference_as_percent_of_the_mean_size": 50.0, "mean_absolute_difference_in_changes_between_members_as_percent_of_their_mean_size": 30.7}}}]}